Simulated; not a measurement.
{"material": "amorphous Ca₀.₆Si₀.₄O₁.₄ on Si", "family": "amorphous insulators on silicon, germanium and other cubic channels", "design": {"channel": "Si", "host": "Ca", "guest": "Si", "share": 0.4, "nitrogen": 0}, "what": "one periodic stack of amorphous Ca₀.₆Si₀.₄O₁.₄ and Si(001), with two interfaces", "formula": "Ca31O89Si109", "method": "A stack is periodic, with two abrupt interfaces on Si(001), and has no native oxide, interlayer, hydrogen or fixed charge. The insulator has just enough extra anions to take the electrons of the faces' cut bonds. The insulator was melted and quenched between the faces by the learned potential PET-MAD, with every mass set to 25 u, under restraints that keep the channel whole, its back bonds free of anions, the anions apart and the film unpolarised. Then r²SCAN relaxed it for up to about eight steps at one k-point, with the channel's inner planes held, and lined up the two sides by the potentials at their atoms. The insulator's edges are medians over 6 cells of the glass alone, which PET-MAD quenched and r²SCAN relaxed. They are from PBE0 with 1/ε∞ of exact exchange, in one snapshot of PET-MAD's zero-point and 300 K vibrations. The channel's edges are HSE06's at r²SCAN's lattice, with the valence edge raised as spin–orbit coupling raises r²SCAN's. The code is our DFT code, but for the channel's lattice and spin–orbit shift and the glass's ε∞, which are VASP's.", "check_against_measurements": {"summary": "This method failed its check, against internal photoemission from one group on 12 channels and photoemission from seven groups on silicon. Between channels, a change in the insulator's conduction edge over the channel's valence edge was 0.68 eV off (root mean square), where 0.5 was allowed and predicting no change gives 0.70. A change of insulator was 0.69 eV off for electrons, against 0.64, and 0.87 for holes, against 0.92. Without silica, both were about twice as far off as predicting no change. Against internal photoemission, the conduction edges of insulators other than silica lay 0.5 eV too low on silicon, on average, and 0.5 eV too high on germanium. Barriers for holes were 0.7 eV too high on average, and Al₂O₃'s and HfO₂'s on silicon 0.9 to 2.3 eV too high. Nine of the alloy channels weren't compared, SiGe among them. The channel's gap, which the barrier for electrons subtracts, is unchecked, as are the density, the permittivity and the bonds.", "properties": {}}, "caveats": ["The potential feels no long-range field, and it sets where the ions near the interface end up, and so the interface's dipole. Melting eight pairs again in r²SCAN moved their mean barriers by up to 0.7 eV, and the standard errors leave that out.", "A stack has a gap if r²SCAN gives it over 0.3 eV at its one k-point. The others are averaged in, and the mean is unsound if they are the majority.", "By our own rule, a cell is partly crystallised if its cations' strongest Bragg peak is over half a perfect crystal's. Glassy ones have 0.15 to 0.4 of it, and some lie between.", "The hybrid's gaps of these glasses can miss those of real films by about 2 eV either way. Silica's is 9.9 eV against a measured 8.9 (Afanas'ev and Stesmans, 2000)."], "this_stack": {"electron_barrier_ev": 1.931, "hole_barrier_ev": 3.727, "r2scan_gap_at_one_k_point_ev": 1.383}, "mean_of_all_stacks": {"electron_barrier_ev": 1.886, "hole_barrier_ev": 3.772, "percent_with_a_gap": 100.0}, "partly_crystallised": false, "strongest_bragg_peak_of_the_cations": 0.31, "mean_atom_of_the_channel_faces": {"bonds_to_insulator_anions": 1.938, "bonds_to_insulator_cations": 0.0, "bonds_along_the_face": 0.125, "share_with_under_four_bonds": 0.0}, "largest_force_left_ev_angstrom": 0.117, "quench_ps": 14.1, "structure_from_learned_potential": {"lattice_angstrom": [[10.88, 0.0, 0.0], [0.0, 10.88, 0.0], [0.0, 0.0, 32.936]], "sites_fractional": [["Si", 0.0272, 0.0517, 0.4103], ["Si", 0.1867, 0.2148, 0.4081], ["Si", 0.9747, 0.4806, 0.4116], ["Si", 0.2782, 0.7894, 0.4152], ["Si", 0.5066, 0.9776, 0.4287], ["Si", 0.7754, 0.2633, 0.4051], ["Si", 0.5137, 0.4974, 0.4064], ["Si", 0.7119, 0.7104, 0.418], ["Si", 0.1183, 0.3816, 0.3706], ["Si", 0.3594, 0.1436, 0.3717], ["Si", 0.1244, 0.8839, 0.3756], ["Si", 0.3737, 0.631, 0.3742], ["Si", 0.6301, 0.3713, 0.366], ["Si", 0.8815, 0.1251, 0.365], ["Si", 0.6205, 0.8741, 0.3765], ["Si", 0.8698, 0.6316, 0.3745], ["Si", 0.0032, 0.2554, 0.3272], ["Si", 0.2524, 0.9971, 0.3315], ["Si", 0.0, 0.7545, 0.3333], ["Si", 0.2519, 0.5039, 0.3317], ["Si", 0.4971, 0.2494, 0.329], ["Si", 0.7467, 0.9935, 0.3314], ["Si", 0.4999, 0.7521, 0.3315], ["Si", 0.7562, 0.5041, 0.3293], ["Si", 0.125, 0.125, 0.289], ["Si", 0.375, 0.375, 0.289], ["Si", 0.125, 0.625, 0.289], ["Si", 0.375, 0.875, 0.289], ["Si", 0.625, 0.125, 0.289], ["Si", 0.875, 0.375, 0.289], ["Si", 0.625, 0.625, 0.289], ["Si", 0.875, 0.875, 0.289], ["Si", 0.0, 0.0, 0.2477], ["Si", 0.25, 0.25, 0.2477], ["Si", 0.0, 0.5, 0.2477], ["Si", 0.25, 0.75, 0.2477], ["Si", 0.5, 0.0, 0.2477], ["Si", 0.75, 0.25, 0.2477], ["Si", 0.5, 0.5, 0.2477], ["Si", 0.75, 0.75, 0.2477], ["Si", 0.125, 0.375, 0.2064], ["Si", 0.375, 0.125, 0.2064], ["Si", 0.125, 0.875, 0.2064], ["Si", 0.375, 0.625, 0.2064], ["Si", 0.625, 0.375, 0.2064], ["Si", 0.875, 0.125, 0.2064], ["Si", 0.625, 0.875, 0.2064], ["Si", 0.875, 0.625, 0.2064], ["Si", 0.0, 0.25, 0.1652], ["Si", 0.25, 0.0, 0.1652], ["Si", 0.0, 0.75, 0.1652], ["Si", 0.25, 0.5, 0.1652], ["Si", 0.5, 0.25, 0.1652], ["Si", 0.75, 0.0, 0.1652], ["Si", 0.5, 0.75, 0.1652], ["Si", 0.75, 0.5, 0.1652], ["Si", 0.125, 0.125, 0.1239], ["Si", 0.375, 0.375, 0.1239], ["Si", 0.125, 0.625, 0.1239], ["Si", 0.375, 0.875, 0.1239], ["Si", 0.625, 0.125, 0.1239], ["Si", 0.875, 0.375, 0.1239], ["Si", 0.625, 0.625, 0.1239], ["Si", 0.875, 0.875, 0.1239], ["Si", 0.9996, 0.0012, 0.0814], ["Si", 0.2483, 0.2505, 0.0842], ["Si", 0.9962, 0.503, 0.0812], ["Si", 0.2476, 0.7535, 0.0806], ["Si", 0.5021, 0.997, 0.0813], ["Si", 0.7528, 0.2489, 0.0809], ["Si", 0.4967, 0.5037, 0.0837], ["Si", 0.7488, 0.7512, 0.0815], ["Si", 0.1222, 0.3717, 0.0428], ["Si", 0.3761, 0.1291, 0.0436], ["Si", 0.127, 0.884, 0.0376], ["Si", 0.3718, 0.6234, 0.0405], ["Si", 0.6269, 0.3849, 0.0433], ["Si", 0.8769, 0.122, 0.0373], ["Si", 0.6208, 0.8681, 0.0378], ["Si", 0.8748, 0.632, 0.0379], ["Si", 0.0276, 0.2328, 0.9964], ["Si", 0.2418, 0.0316, 0.9976], ["Si", 0.9841, 0.7783, 0.9954], ["Si", 0.261, 0.4787, 0.0014], ["Si", 0.4832, 0.2758, 0.0051], ["Si", 0.7625, 0.9752, 0.9964], ["Si", 0.509, 0.722, 0.9956], ["Si", 0.725, 0.524, 0.9983], ["O", 0.8411, 0.1953, 0.8192], ["Ca", 0.2552, 0.3225, 0.6203], ["O", 0.0322, 0.327, 0.6411], ["Si", 0.8861, 0.6621, 0.5881], ["O", 0.6564, 0.2584, 0.5735], ["O", 0.9811, 0.2524, 0.485], ["Ca", 0.584, 0.1038, 0.5282], ["Ca", 0.644, 0.7217, 0.8071], ["O", 0.4212, 0.4545, 0.7305], ["O", 0.307, 0.9881, 0.9564], ["O", 0.3385, 0.2929, 0.68], ["O", 0.6727, 0.5231, 0.8567], ["O", 0.1559, 0.6614, 0.5289], ["O", 0.7622, 0.747, 0.4618], ["O", 0.7817, 0.4576, 0.9595], ["O", 0.9729, 0.2896, 0.9552], ["Ca", 0.4681, 0.9458, 0.6213], ["O", 0.0355, 0.7374, 0.9513], ["Ca", 0.7459, 0.5997, 0.5131], ["Ca", 0.5934, 0.5653, 0.6109], ["O", 0.0686, 0.4263, 0.535], ["Ca", 0.059, 0.6433, 0.8375], ["Si", 0.1283, 0.5462, 0.5585], ["O", 0.7863, 0.5528, 0.5839], ["Ca", 0.5071, 0.0281, 0.9213], ["O", 0.6141, 0.6843, 0.7399], ["O", 0.4463, 0.7481, 0.5964], ["O", 0.6178, 0.621, 0.9815], ["O", 0.1751, 0.9614, 0.7133], ["O", 0.0926, 0.1022, 0.6509], ["O", 0.2371, 0.5186, 0.6733], ["O", 0.5314, 0.222, 0.9626], ["O", 0.696, 0.2929, 0.7164], ["O", 0.7073, 0.0272, 0.9548], ["O", 0.1391, 0.5737, 0.7753], ["Ca", 0.8356, 0.3507, 0.5815], ["O", 0.5577, 0.6215, 0.5418], ["Ca", 0.7664, 0.8894, 0.5106], ["Si", 0.5412, 0.2476, 0.6043], ["Si", 0.4038, 0.8372, 0.8355], ["O", 0.7226, 0.2313, 0.8879], ["Ca", 0.8794, 0.7709, 0.7588], ["Si", 0.276, 0.6743, 0.4984], ["Ca", 0.1683, 0.7588, 0.7407], ["O", 0.0254, 0.5949, 0.5923], ["Si", 0.5107, 0.7422, 0.7084], ["O", 0.6135, 0.5937, 0.4283], ["O", 0.7462, 0.7323, 0.8821], ["Si", 0.7985, 0.6046, 0.8607], ["Ca", 0.4784, 0.2424, 0.7326], ["O", 0.7283, 0.9026, 0.7782], ["O", 0.3747, 0.7712, 0.5187], ["O", 0.9233, 0.5517, 0.881], ["O", 0.4622, 0.2466, 0.4978], ["O", 0.4483, 0.7565, 0.9526], ["Ca", 0.8587, 0.294, 0.7624], ["O", 0.9564, 0.4624, 0.7351], ["O", 0.1879, 0.3745, 0.7343], ["Ca", 0.898, 0.8671, 0.9064], ["Ca", 0.0146, 0.5131, 0.6714], ["O", 0.3785, 0.8987, 0.426], ["Ca", 0.326, 0.2679, 0.9305], ["O", 0.5819, 0.8786, 0.5482], ["O", 0.2493, 0.5024, 0.5823], ["O", 0.7615, 0.1983, 0.4496], ["Ca", 0.5621, 0.3393, 0.8662], ["O", 0.5974, 0.0948, 0.7639], ["Si", 0.3047, 0.4401, 0.8653], ["Si", 0.0802, 0.4419, 0.762], ["Ca", 0.1396, 0.1496, 0.7525], ["O", 0.8653, 0.7484, 0.5497], ["Ca", 0.2993, 0.6823, 0.6355], ["Ca", 0.7563, 0.2435, 0.9524], ["Si", 0.9879, 0.2051, 0.6657], ["O", 0.2603, 0.2446, 0.4513], ["O", 0.048, 0.8394, 0.7914], ["O", 0.722, 0.42, 0.6502], ["Ca", 0.6171, 0.5027, 0.7083], ["O", 0.2392, 0.5686, 0.8551], ["O", 0.3749, 0.7431, 0.7305], ["Si", 0.1546, 0.9674, 0.6642], ["O", 0.838, 0.4207, 0.5136], ["Ca", 0.5425, 0.6329, 0.9026], ["Si", 0.8744, 0.1465, 0.479], ["Si", 0.7186, 0.2817, 0.6677], ["Si", 0.7838, 0.1292, 0.8589], ["Ca", 0.9899, 0.505, 0.9433], ["O", 0.8949, 0.0576, 0.8811], ["O", 0.3832, 0.3913, 0.8245], ["O", 0.0062, 0.7034, 0.7014], ["O", 0.8091, 0.0898, 0.5177], ["Si", 0.9735, 0.3983, 0.4971], ["O", 0.8406, 0.647, 0.8137], ["O", 0.8362, 0.1965, 0.6516], ["O", 0.4531, 0.3826, 0.4324], ["O", 0.8644, 0.3803, 0.4134], ["O", 0.4126, 0.4528, 0.9002], ["O", 0.2216, 0.7401, 0.4573], ["Si", 0.2995, 0.417, 0.7034], ["O", 0.5361, 0.8869, 0.6944], ["O", 0.4557, 0.133, 0.5908], ["Ca", 0.25, 0.803, 0.9256], ["O", 0.3371, 0.141, 0.7636], ["O", 0.3698, 0.3728, 0.9917], ["Si", 0.9408, 0.7976, 0.6696], ["O", 0.3339, 0.5443, 0.4897], ["O", 0.4469, 0.1295, 0.419], ["O", 0.5955, 0.2075, 0.6511], ["O", 0.0505, 0.8705, 0.6468], ["O", 0.8733, 0.8774, 0.9816], ["O", 0.8485, 0.8778, 0.696], ["O", 0.2791, 0.922, 0.6424], ["O", 0.3946, 0.8844, 0.8805], ["O", 0.4563, 0.6982, 0.8326], ["Si", 0.6307, 0.9966, 0.7986], ["O", 0.0148, 0.4895, 0.4596], ["Si", 0.4931, 0.7578, 0.5493], ["Ca", 0.3193, 0.1821, 0.8304], ["O", 0.1021, 0.8439, 0.869], ["O", 0.209, 0.3254, 0.8759], ["Ca", 0.4265, 0.439, 0.5348], ["O", 0.9519, 0.0374, 0.4541], ["O", 0.1941, 0.5166, 0.9604], ["O", 0.9744, 0.1958, 0.7141], ["O", 0.8698, 0.7175, 0.6344], ["O", 0.1356, 0.0587, 0.8225], ["O", 0.669, 0.0378, 0.8441], ["Ca", 0.7063, 0.0023, 0.7123], ["Ca", 0.3521, 0.5651, 0.7895], ["O", 0.4679, 0.3789, 0.6034], ["O", 0.5022, 0.9145, 0.8056], ["O", 0.2742, 0.858, 0.8091], ["Ca", 0.3815, 0.9574, 0.7442], ["O", 0.437, 0.1759, 0.8826], ["O", 0.5119, 0.6465, 0.6699], ["Si", 0.4092, 0.2553, 0.4536], ["Si", 0.1311, 0.9097, 0.8257], ["Ca", 0.0276, 0.2231, 0.855], ["O", 0.5811, 0.9881, 0.4691], ["O", 0.1426, 0.1404, 0.9829], ["O", 0.0518, 0.3347, 0.795]]}, "structure_after_r2scan": {"lattice_angstrom": [[10.88, 0.0, 0.0], [0.0, 10.88, 0.0], [0.0, 0.0, 32.936]], "sites_fractional": [["Si", 0.03, 0.0512, 0.4107], ["Si", 0.1887, 0.2123, 0.4087], ["Si", 0.9748, 0.4781, 0.4123], ["Si", 0.279, 0.7875, 0.4155], ["Si", 0.5077, 0.9745, 0.4289], ["Si", 0.7761, 0.2635, 0.4062], ["Si", 0.514, 0.4966, 0.4071], ["Si", 0.7118, 0.7081, 0.418], ["Si", 0.1196, 0.3796, 0.3713], ["Si", 0.359, 0.1428, 0.3712], ["Si", 0.125, 0.8825, 0.3761], ["Si", 0.3737, 0.6295, 0.3747], ["Si", 0.6299, 0.3703, 0.3668], ["Si", 0.8819, 0.1254, 0.3659], ["Si", 0.621, 0.8728, 0.3767], ["Si", 0.8702, 0.6301, 0.3749], ["Si", 0.0029, 0.255, 0.3274], ["Si", 0.2517, 0.9965, 0.3314], ["Si", 0.0002, 0.7538, 0.3331], ["Si", 0.2516, 0.5032, 0.3317], ["Si", 0.4978, 0.249, 0.3292], ["Si", 0.7473, 0.9939, 0.3316], ["Si", 0.4998, 0.7509, 0.3316], ["Si", 0.756, 0.5025, 0.3295], ["Si", 0.125, 0.125, 0.289], ["Si", 0.375, 0.375, 0.289], ["Si", 0.125, 0.625, 0.289], ["Si", 0.375, 0.875, 0.289], ["Si", 0.625, 0.125, 0.289], ["Si", 0.875, 0.375, 0.289], ["Si", 0.625, 0.625, 0.289], ["Si", 0.875, 0.875, 0.289], ["Si", 0.0, 0.0, 0.2477], ["Si", 0.25, 0.25, 0.2477], ["Si", 0.0, 0.5, 0.2477], ["Si", 0.25, 0.75, 0.2477], ["Si", 0.5, 0.0, 0.2477], ["Si", 0.75, 0.25, 0.2477], ["Si", 0.5, 0.5, 0.2477], ["Si", 0.75, 0.75, 0.2477], ["Si", 0.125, 0.375, 0.2064], ["Si", 0.375, 0.125, 0.2064], ["Si", 0.125, 0.875, 0.2064], ["Si", 0.375, 0.625, 0.2064], ["Si", 0.625, 0.375, 0.2064], ["Si", 0.875, 0.125, 0.2064], ["Si", 0.625, 0.875, 0.2064], ["Si", 0.875, 0.625, 0.2064], ["Si", 0.0, 0.25, 0.1652], ["Si", 0.25, 0.0, 0.1652], ["Si", 0.0, 0.75, 0.1652], ["Si", 0.25, 0.5, 0.1652], ["Si", 0.5, 0.25, 0.1652], ["Si", 0.75, 0.0, 0.1652], ["Si", 0.5, 0.75, 0.1652], ["Si", 0.75, 0.5, 0.1652], ["Si", 0.125, 0.125, 0.1239], ["Si", 0.375, 0.375, 0.1239], ["Si", 0.125, 0.625, 0.1239], ["Si", 0.375, 0.875, 0.1239], ["Si", 0.625, 0.125, 0.1239], ["Si", 0.875, 0.375, 0.1239], ["Si", 0.625, 0.625, 0.1239], ["Si", 0.875, 0.875, 0.1239], ["Si", 0.0, 0.0003, 0.0817], ["Si", 0.2483, 0.2504, 0.0846], ["Si", 0.9962, 0.5028, 0.0816], ["Si", 0.2485, 0.7523, 0.0811], ["Si", 0.5023, 0.9967, 0.0819], ["Si", 0.7526, 0.249, 0.0814], ["Si", 0.4964, 0.5035, 0.084], ["Si", 0.7489, 0.7508, 0.0817], ["Si", 0.1216, 0.3717, 0.0436], ["Si", 0.3765, 0.1284, 0.0444], ["Si", 0.1278, 0.8818, 0.0383], ["Si", 0.3714, 0.6227, 0.0408], ["Si", 0.6269, 0.3841, 0.0439], ["Si", 0.8755, 0.1213, 0.0383], ["Si", 0.6201, 0.8681, 0.0384], ["Si", 0.8746, 0.6304, 0.0383], ["Si", 0.0256, 0.2321, 0.9986], ["Si", 0.2404, 0.0317, 0.9994], ["Si", 0.984, 0.7769, 0.9968], ["Si", 0.2607, 0.4771, 0.0021], ["Si", 0.4825, 0.2756, 0.0061], ["Si", 0.7633, 0.9739, 0.9979], ["Si", 0.5095, 0.7224, 0.9969], ["Si", 0.7239, 0.5231, 0.9991], ["O", 0.8393, 0.1937, 0.8196], ["Ca", 0.2508, 0.3262, 0.6216], ["O", 0.0259, 0.3186, 0.6411], ["Si", 0.884, 0.6587, 0.5884], ["O", 0.6605, 0.2614, 0.5744], ["O", 0.9829, 0.2506, 0.4865], ["Ca", 0.589, 0.1025, 0.5273], ["Ca", 0.6401, 0.7125, 0.807], ["O", 0.4212, 0.4465, 0.7305], ["O", 0.304, 0.9907, 0.9573], ["O", 0.3318, 0.2822, 0.6814], ["O", 0.6703, 0.5196, 0.8574], ["O", 0.1539, 0.6616, 0.5295], ["O", 0.7642, 0.742, 0.4621], ["O", 0.7789, 0.4556, 0.96], ["O", 0.9703, 0.2879, 0.9573], ["Ca", 0.4732, 0.936, 0.6193], ["O", 0.0351, 0.7367, 0.9524], ["Ca", 0.7449, 0.5958, 0.5124], ["Ca", 0.588, 0.5556, 0.61], ["O", 0.0789, 0.4217, 0.535], ["Ca", 0.0583, 0.6385, 0.8391], ["Si", 0.1293, 0.545, 0.5587], ["O", 0.781, 0.5525, 0.5854], ["Ca", 0.5047, 0.0208, 0.9245], ["O", 0.6139, 0.676, 0.7397], ["O", 0.4471, 0.737, 0.5963], ["O", 0.6169, 0.6208, 0.9825], ["O", 0.1783, 0.9586, 0.7145], ["O", 0.0883, 0.093, 0.6518], ["O", 0.2346, 0.5063, 0.6731], ["O", 0.5306, 0.22, 0.9636], ["O", 0.6945, 0.2872, 0.7173], ["O", 0.7065, 0.024, 0.9561], ["O", 0.1363, 0.5722, 0.7762], ["Ca", 0.8399, 0.3526, 0.5833], ["O", 0.5556, 0.6107, 0.5413], ["Ca", 0.7692, 0.8858, 0.5097], ["Si", 0.5435, 0.2416, 0.6039], ["Si", 0.4019, 0.8316, 0.8358], ["O", 0.7224, 0.2244, 0.889], ["Ca", 0.8802, 0.7637, 0.7597], ["Si", 0.2735, 0.6709, 0.4986], ["Ca", 0.1691, 0.7566, 0.7417], ["O", 0.0207, 0.5861, 0.5918], ["Si", 0.5104, 0.7339, 0.708], ["O", 0.6123, 0.5927, 0.4296], ["O", 0.7422, 0.7289, 0.8835], ["Si", 0.7956, 0.6023, 0.862], ["Ca", 0.4779, 0.2342, 0.7319], ["O", 0.7282, 0.8937, 0.7783], ["O", 0.3747, 0.7649, 0.5189], ["O", 0.9207, 0.5509, 0.8825], ["O", 0.4634, 0.2412, 0.4978], ["O", 0.4496, 0.7603, 0.9537], ["Ca", 0.8596, 0.2894, 0.7627], ["O", 0.9563, 0.458, 0.7353], ["O", 0.1898, 0.3716, 0.7371], ["Ca", 0.8964, 0.863, 0.9078], ["Ca", 0.01, 0.5062, 0.6714], ["O", 0.3782, 0.8968, 0.4276], ["Ca", 0.3243, 0.2602, 0.9325], ["O", 0.585, 0.8661, 0.5484], ["O", 0.2491, 0.5078, 0.5844], ["O", 0.7631, 0.197, 0.4508], ["Ca", 0.5612, 0.3342, 0.8697], ["O", 0.5948, 0.0821, 0.7619], ["Si", 0.3041, 0.4316, 0.8666], ["Si", 0.0786, 0.4397, 0.7631], ["Ca", 0.1431, 0.1445, 0.7536], ["O", 0.8646, 0.7451, 0.5501], ["Ca", 0.2995, 0.6731, 0.6356], ["Ca", 0.7549, 0.2408, 0.9539], ["Si", 0.9861, 0.1964, 0.6667], ["O", 0.2621, 0.243, 0.452], ["O", 0.0466, 0.836, 0.792], ["O", 0.7289, 0.4123, 0.6511], ["Ca", 0.6174, 0.4957, 0.7081], ["O", 0.2369, 0.5578, 0.8551], ["O", 0.3754, 0.7374, 0.7306], ["Si", 0.1602, 0.9636, 0.6651], ["O", 0.8469, 0.4228, 0.5163], ["Ca", 0.5396, 0.6312, 0.904], ["Si", 0.8769, 0.1445, 0.4796], ["Si", 0.7193, 0.2744, 0.6687], ["Si", 0.782, 0.1247, 0.8588], ["Ca", 0.9881, 0.5025, 0.9449], ["O", 0.8931, 0.051, 0.8803], ["O", 0.3853, 0.3828, 0.8263], ["O", 0.0069, 0.6946, 0.7024], ["O", 0.8118, 0.0866, 0.5183], ["Si", 0.9796, 0.3968, 0.4979], ["O", 0.8387, 0.6441, 0.8151], ["O", 0.8338, 0.1823, 0.6548], ["O", 0.4571, 0.3829, 0.4349], ["O", 0.8617, 0.3815, 0.4167], ["O", 0.4101, 0.4474, 0.9018], ["O", 0.2209, 0.7371, 0.4575], ["Si", 0.298, 0.4086, 0.7044], ["O", 0.5394, 0.8768, 0.6939], ["O", 0.4685, 0.1219, 0.5893], ["Ca", 0.2475, 0.8052, 0.9277], ["O", 0.3397, 0.1347, 0.7651], ["O", 0.369, 0.371, 0.9923], ["Si", 0.9479, 0.7918, 0.6702], ["O", 0.3285, 0.5389, 0.4909], ["O", 0.45, 0.1274, 0.4194], ["O", 0.5945, 0.2051, 0.6515], ["O", 0.0642, 0.8572, 0.6484], ["O", 0.8738, 0.8765, 0.983], ["O", 0.8587, 0.876, 0.6965], ["O", 0.2875, 0.9268, 0.644], ["O", 0.3931, 0.8812, 0.8807], ["O", 0.4524, 0.6919, 0.8334], ["Si", 0.63, 0.9882, 0.7979], ["O", 0.0188, 0.4879, 0.4603], ["Si", 0.4932, 0.7479, 0.549], ["Ca", 0.3226, 0.1737, 0.8322], ["O", 0.1024, 0.8406, 0.8697], ["O", 0.2099, 0.3158, 0.8769], ["Ca", 0.4277, 0.4301, 0.5329], ["O", 0.9554, 0.0365, 0.4548], ["O", 0.1926, 0.5142, 0.9611], ["O", 0.9788, 0.193, 0.7153], ["O", 0.8743, 0.7149, 0.6349], ["O", 0.1352, 0.0548, 0.8233], ["O", 0.6674, 0.0354, 0.8426], ["Ca", 0.7082, 0.9922, 0.7112], ["Ca", 0.3488, 0.555, 0.7907], ["O", 0.4631, 0.3689, 0.6034], ["O", 0.5026, 0.9053, 0.8058], ["O", 0.2729, 0.8543, 0.8094], ["Ca", 0.3861, 0.9525, 0.7438], ["O", 0.4375, 0.1697, 0.885], ["O", 0.5098, 0.6365, 0.67], ["Si", 0.4112, 0.2522, 0.4533], ["Si", 0.1301, 0.9057, 0.8262], ["Ca", 0.0262, 0.2188, 0.8553], ["O", 0.5828, 0.9832, 0.4696], ["O", 0.1406, 0.1396, 0.9852], ["O", 0.0489, 0.3347, 0.7965]]}, "definitions": "The barrier for holes is the channel's valence edge less the insulator's, and that for electrons is the insulator's conduction edge less the channel's. By our own rule, the glass's valence edge passes over one filled level for every 20 anions, which in oxides usually puts it 0.2 to 0.7 eV under the highest, and with nitrogen can put it further. Its conduction edge passes over up to as many empty levels that are spread over fewer than ten atoms.", "run_times": ["r²SCAN and HSE06 on the channel's crystal in our DFT code (8 atoms): 26 s on 16 vCPUs (Intel Xeon).", "melt, quench and vibrations of the glass with PET-MAD, 6 runs (113 atoms): 1,828 to 2,548 s each on 4 vCPUs (AMD EPYC).", "r²SCAN relaxation of the glass in our DFT code, 6 runs (113 atoms): 233 to 663 s each on 16 vCPUs (AMD EPYC, Intel Xeon).", "levels of the glass in our DFT code, once with HSE06 and twice with dielectric-dependent PBE0, 6 runs (113 atoms): 206 to 513 s each on 16 vCPUs (AMD EPYC, Intel Xeon).", "melt and quench of the insulator on the channel with PET-MAD, 10 runs (229 atoms): 479 to 1,027 s each on 16 vCPUs (Intel Xeon).", "r²SCAN relaxation of the stack in our DFT code, 10 runs (229 atoms): 150 to 307 s each on 16 vCPUs (AMD EPYC, Intel Xeon)."]}